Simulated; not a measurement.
{"material": "amorphous Si₆₅Al₂₃Ca₁₂ oxynitride with 36% N", "family": "silicate glasses and oxynitrides", "design": {"base": "Si", "second": "Ca", "second_percent": 12, "third": "Al", "third_percent": 23, "fourth": null, "fourth_percent": 0, "nitrogen": 36}, "nominal_atomic_percent": {"Al": 9.22, "Ca": 4.81, "N": 21.58, "O": 38.36, "Si": 26.04}, "method": "One cell of this glass, which learned potentials quenched from the melt and DFT then relaxed. One cell's values scatter about the glass's. Springs kept the hot anions from pairing. So fast a quench leaves more disorder than a real glass has, and the composition may really crystallise or unmix. VASP then calculated the cells in r²SCAN+rVV10 at one k-point, without spin. A cell counts as relaxed if no force is over 0.15 eV/Å. A learned potential proposes how the ions follow a strain or a field, and directions in which it slides are pinned. That can leave one cell's modulus a fifth too high. The moduli are Voigt's averages, an upper bound. Neighbours are counted within 1.32 times the cation's usual distance to its three nearest anions, and their means are over the cations. The mean bond length averages each kind of bond's median. The formation energy is from the elements' crystals and molecules, whose runs had their own cutoff and k-meshes, with no correction. The electrons' responses are plain r²SCAN's. The spectrum is of independent electrons on a finer mesh, with the empty bands raised by HSE06's shift. Tauc's line is fitted where α is 30,000 to 200,000 per cm, and no gap is given where it ends well below the cells' lowest transitions. The index is at 633 nm, from ε∞ in a finite field, with that spectrum's dispersion.", "check_against_measurements": {"summary": "Against measurements on dense films and bulk glasses of oxides and oxynitrides, this method's mean error, and its root-mean-square error in a change, were: density 1% low and 5% (45 cases); Young's modulus 18% low and 21% (29 cases); index 1% high and 3% (34 cases); dielectric constant κ 3% low and 37% (76 cases); Tauc gap 13% low and 23% (31 cases, and 1 with no value). Over amorphous materials of all sorts, they were 1% high and 2% for 50 bond lengths, and 1% high and 13% for 53 coordination numbers. No formation energy or thermal conductivity was compared.", "properties": {"density": {"bar": "met", "least_change_taken_as_resolved": "12%"}, "Young's modulus": {"bar": "missed, with an error in a change of 21% (23% among films), against a bar of 11% and 64% for predicting no change", "least_change_taken_as_resolved": "26%"}, "refractive index": {"bar": "missed, with an error in a change of 4.1% among films, against a bar of 3.5% and 19% for predicting no change", "least_change_taken_as_resolved": "7%"}, "dielectric constant κ": {"bar": "missed, with an error in a change of 37% (45% among films), against a bar of 15% and 90% for predicting no change", "least_change_taken_as_resolved": "57%"}, "Tauc gap": {"bar": "missed, with an error in a change of 23%, against a bar of 9% and 39% for predicting no change", "least_change_taken_as_resolved": "26%"}, "mean bond length": {"bar": "missed, with an error in a change of 2.7% among films, against a bar of 2% and 22% for predicting no change", "least_change_taken_as_resolved": "4%"}, "mean coordination number": {"bar": "missed, with an error in a change of 13% (15% among films), against a bar of 10% and 69% for predicting no change", "least_change_taken_as_resolved": "17%"}}}, "atoms_in_the_cell": {"Al": 9, "Ca": 4, "N": 21, "O": 38, "Si": 26}, "density_g_per_cm3": 2.781, "youngs_modulus_gpa": 126.815, "mean_coordination": 4.308, "mean_bond_length_angstrom": 1.847, "formation_energy_ev_per_atom": -2.353, "static_dielectric_constant": 7.522, "refractive_index": 1.732, "tauc_gap_ev": 5.206, "bulk_modulus_gpa": 76.209, "shear_modulus_gpa": 51.86, "electronic_dielectric_constant": 2.94, "hse06_gap_between_levels_at_gamma_ev": 4.445, "failures": [], "structure_from_the_learned_potential": {"cubic_cell_side_angstrom": 10.714, "positions_angstrom": {"Al": [[5.722, 6.527, 3.441], [3.035, 3.695, 2.85], [9.727, 4.794, 2.508], [0.863, 3.906, 4.975], [4.617, 4.088, 7.947], [4.031, 9.169, 9.924], [2.24, 0.414, 7.069], [6.113, 2.001, 1.045], [6.852, 9.055, 10.609]], "Ca": [[9.002, 2.379, 10.455], [3.272, 9.182, 4.756], [10.101, 6.393, 5.963], [2.687, 1.361, 10.467]], "N": [[3.229, 9.824, 0.845], [1.882, 2.857, 3.947], [1.801, 8.083, 2.953], [6.906, 7.879, 3.398], [9.71, 6.493, 9.703], [8.79, 1.96, 6.126], [5.583, 8.175, 9.643], [8.683, 9.119, 10.494], [0.242, 9.28, 1.459], [5.702, 5.675, 7.911], [1.54, 5.626, 10.598], [0.037, 0.488, 10.17], [9.793, 4.356, 4.4], [7.961, 10.078, 3.565], [2.777, 4.524, 7.683], [2.191, 0.146, 3.006], [2.611, 8.012, 9.457], [10.591, 8.928, 8.488], [0.579, 3.116, 6.696], [6.011, 9.764, 1.298], [10.407, 4.156, 0.838]], "O": [[4.179, 7.328, 3.611], [4.184, 5.753, 9.893], [2.559, 1.767, 8.078], [1.176, 3.178, 9.53], [6.912, 3.506, 0.694], [6.664, 1.221, 10.235], [2.788, 0.641, 5.469], [6.801, 1.439, 2.51], [4.473, 0.111, 9.21], [8.154, 5.312, 2.08], [1.445, 5.508, 5.438], [3.672, 6.751, 6.342], [8.824, 0.585, 8.38], [3.439, 7.119, 1.116], [4.62, 3.588, 3.651], [9.041, 2.075, 3.461], [0.299, 0.985, 4.901], [4.486, 1.397, 1.328], [4.79, 2.785, 9.151], [5.717, 5.647, 5.074], [9.037, 0.626, 1.376], [7.098, 3.516, 4.669], [4.937, 10.105, 3.4], [1.254, 6.954, 7.352], [10.492, 6.474, 1.807], [5.959, 7.971, 6.415], [7.447, 10.136, 6.548], [8.08, 7.971, 8.134], [2.295, 9.41, 7.26], [9.848, 7.929, 3.72], [5.0, 3.469, 6.338], [6.8, 5.926, 10.478], [8.449, 8.003, 5.629], [5.619, 5.486, 2.084], [2.484, 3.252, 1.126], [6.434, 1.447, 7.661], [0.368, 0.547, 7.343], [2.481, 5.364, 2.853]], "Si": [[1.336, 3.982, 0.262], [1.821, 1.211, 4.215], [1.514, 8.334, 8.232], [9.867, 10.186, 0.517], [5.552, 1.357, 9.041], [0.179, 7.92, 2.469], [8.342, 8.48, 4.041], [9.303, 8.018, 9.288], [4.501, 10.535, 1.781], [10.572, 5.847, 0.187], [10.315, 10.622, 8.681], [7.83, 0.899, 7.106], [6.861, 5.065, 1.157], [6.417, 9.451, 2.907], [2.972, 6.856, 2.634], [1.911, 9.635, 1.959], [5.626, 6.469, 9.47], [2.887, 6.608, 10.396], [1.753, 3.2, 7.95], [8.636, 3.06, 4.694], [5.533, 3.887, 4.914], [10.493, 1.694, 6.26], [5.291, 6.479, 6.516], [7.427, 8.552, 6.795], [2.357, 5.853, 6.743], [8.241, 0.849, 2.792]]}}, "structure_relaxed_by_dft": {"cubic_cell_side_angstrom": 10.672, "positions_angstrom": {"Al": [[5.709, 6.485, 3.396], [3.062, 3.654, 2.78], [9.673, 4.758, 2.487], [0.914, 3.878, 4.89], [4.596, 4.106, 7.957], [4.001, 9.137, 9.906], [2.279, 0.394, 7.057], [6.07, 1.922, 1.07], [6.769, 9.15, 10.615]], "Ca": [[8.943, 2.375, 10.386], [3.405, 9.038, 4.908], [10.066, 6.375, 5.875], [2.688, 1.357, 10.414]], "N": [[3.183, 9.798, 0.811], [1.921, 2.791, 3.876], [1.782, 8.041, 2.96], [6.871, 7.854, 3.354], [9.608, 6.477, 9.662], [8.81, 1.919, 6.05], [5.565, 8.167, 9.652], [8.619, 9.117, 10.482], [0.214, 9.309, 1.542], [5.703, 5.684, 7.881], [1.506, 5.6, 10.506], [0.052, 0.488, 10.137], [9.79, 4.35, 4.364], [7.944, 10.048, 3.55], [2.758, 4.512, 7.666], [2.473, 0.122, 2.955], [2.592, 7.972, 9.406], [10.528, 8.889, 8.459], [0.631, 3.048, 6.584], [5.875, 9.813, 1.353], [10.344, 4.145, 0.821]], "O": [[4.161, 7.265, 3.601], [4.177, 5.719, 9.845], [2.568, 1.758, 8.055], [1.102, 3.156, 9.443], [6.863, 3.436, 0.669], [6.607, 1.134, 10.199], [2.882, 0.611, 5.47], [6.777, 1.487, 2.57], [4.431, 0.109, 9.116], [8.087, 5.251, 2.091], [1.465, 5.475, 5.388], [3.65, 6.734, 6.31], [8.797, 0.596, 8.333], [3.389, 7.078, 1.109], [4.62, 3.579, 3.645], [9.066, 2.086, 3.428], [0.407, 0.856, 4.826], [4.411, 1.463, 1.412], [4.782, 2.788, 9.141], [5.724, 5.637, 5.053], [8.967, 0.663, 1.35], [7.094, 3.499, 4.69], [4.937, 10.069, 3.535], [1.215, 6.909, 7.31], [10.414, 6.474, 1.777], [5.881, 7.989, 6.364], [7.382, 10.13, 6.491], [7.992, 7.992, 8.116], [2.281, 9.342, 7.206], [9.802, 7.861, 3.746], [4.974, 3.488, 6.341], [6.782, 5.864, 10.423], [8.384, 7.972, 5.617], [5.559, 5.441, 2.042], [2.457, 3.24, 1.069], [6.433, 1.496, 7.625], [0.4, 0.525, 7.302], [2.448, 5.308, 2.83]], "Si": [[1.296, 3.96, 0.218], [1.955, 1.161, 4.192], [1.481, 8.286, 8.195], [9.814, 10.171, 0.526], [5.522, 1.351, 8.986], [0.161, 7.896, 2.482], [8.293, 8.449, 4.024], [9.213, 8.01, 9.266], [4.271, 10.573, 1.973], [10.503, 5.835, 0.166], [10.28, 10.585, 8.644], [7.816, 0.921, 7.053], [6.813, 4.997, 1.134], [6.364, 9.448, 2.909], [2.943, 6.806, 2.631], [1.914, 9.569, 1.946], [5.622, 6.472, 9.444], [2.865, 6.568, 10.332], [1.74, 3.174, 7.886], [8.636, 3.062, 4.664], [5.525, 3.875, 4.914], [10.511, 1.616, 6.158], [5.274, 6.465, 6.484], [7.361, 8.551, 6.765], [2.338, 5.824, 6.714], [8.215, 0.87, 2.797]]}}, "run_times": ["melt and quench on the learned potential PET-MAD-S 1.6 (with VASP's single points, to correct its pressure), 6 runs (97 to 98 atoms): 6,824 to 7,928 s each on 4 vCPUs (AMD EPYC).", "r²SCAN+rVV10 relaxation in VASP, 6 runs (97 to 98 atoms): 292 to 750 s each on 16 vCPUs (AMD EPYC).", "r²SCAN response to a field in VASP, 4 runs (97 to 98 atoms): 672 to 1,378 s each on 16 vCPUs (AMD EPYC, Intel Xeon).", "r²SCAN+rVV10 force constants in VASP, 4 runs (97 to 98 atoms): 431 to 595 s each on 16 vCPUs (AMD EPYC, Intel Xeon).", "r²SCAN+rVV10 elastic constants in VASP, 6 runs (97 to 98 atoms): 663 to 1,103 s each on 16 vCPUs (AMD EPYC).", "HSE06 levels in VASP, 4 runs (97 to 98 atoms): 140 to 202 s each on 16 vCPUs (AMD EPYC).", "r²SCAN optical spectrum in VASP, 4 runs (97 to 98 atoms): 498 to 550 s each on 16 vCPUs (AMD EPYC)."]}